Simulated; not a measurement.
{"series": "The Σ17 (410)[001] symmetric tilt boundary in fcc crystals", "what_changes": "the crystal", "about": "These values are gathered from the members' own records, and the series may have further members that aren't given here. A pair of members is compared in the methods that have both. The methods disagree on it if two put it in opposite orders, each by more than any stated margin, and it's otherwise too close to tell if one is within that margin. Signs are counted likewise. A percentage is null where the mean size is within the margin. Agreement between methods doesn't show that they're right.", "quantities": [{"quantity": "the boundary's energy, in J/m²", "methods_and_checks": [{"for": ["Ag", "Al", "Au", "Cu", "Ir", "Rh"], "about": "DFT at 0 K in the DFT code, on the lowest form that a search with potentials found, but for any that was set aside. r²SCAN relaxed it, and PBEsol and RPBE are single points, scaled to their own bulk volumes. The parted faces keep the boundary's repeat, with no larger reconstruction, and may keep part of the boundary. This sort missed its lab check, of clean boundaries in metals. The median of three of our higher-energy boundaries stood for a polycrystal. The energies were measured hot, and ours are at 0 K. Works of separation are unchecked."}, {"for": ["Co", "Ni", "Pd", "Pt"], "about": "DFT at 0 K in the DFT code, on the lowest form that a search with potentials found, but for any that was set aside. The parted faces keep the boundary's repeat, with no larger reconstruction, and may keep part of the boundary. This sort missed its lab check, of clean boundaries in metals. The median of three of our higher-energy boundaries stood for a polycrystal. The energies were measured hot, and ours are at 0 K. Works of separation are unchecked."}], "members": [{"member": "Ag", "r²SCAN": 0.558, "PBEsol": 0.671, "RPBE": 0.439}, {"member": "Al", "r²SCAN": 0.667, "PBEsol": 0.562, "RPBE": 0.495}, {"member": "Au", "r²SCAN": 0.421, "PBEsol": 0.566, "RPBE": 0.352}, {"member": "Co"}, {"member": "Cu", "r²SCAN": 0.984, "PBEsol": 1.03, "RPBE": 0.801}, {"member": "Ir", "r²SCAN": 1.995, "PBEsol": 2.175, "RPBE": 1.826}, {"member": "Ni"}, {"member": "Pd"}, {"member": "Pt"}, {"member": "Rh", "r²SCAN": 1.667, "PBEsol": 1.831, "RPBE": 1.492}]}, {"quantity": "the work of separation, in J/m²", "methods_and_checks": [{"for": ["Ag", "Al", "Au", "Cu", "Ir", "Rh"], "about": "DFT at 0 K in the DFT code, on the lowest form that a search with potentials found, but for any that was set aside. r²SCAN relaxed it, and PBEsol and RPBE are single points, scaled to their own bulk volumes. The parted faces keep the boundary's repeat, with no larger reconstruction, and may keep part of the boundary. This sort missed its lab check, of clean boundaries in metals. The median of three of our higher-energy boundaries stood for a polycrystal. The energies were measured hot, and ours are at 0 K. Works of separation are unchecked."}, {"for": ["Co", "Ni", "Pd", "Pt"], "about": "DFT at 0 K in the DFT code, on the lowest form that a search with potentials found, but for any that was set aside. The parted faces keep the boundary's repeat, with no larger reconstruction, and may keep part of the boundary. This sort missed its lab check, of clean boundaries in metals. The median of three of our higher-energy boundaries stood for a polycrystal. The energies were measured hot, and ours are at 0 K. Works of separation are unchecked."}], "members": [{"member": "Ag", "r²SCAN": 1.6, "PBEsol": 1.73, "RPBE": 0.9}, {"member": "Al", "r²SCAN": 1.64, "PBEsol": 1.8, "RPBE": 1.36}, {"member": "Au", "r²SCAN": 1.73, "PBEsol": 1.92, "RPBE": 1.0}, {"member": "Co"}, {"member": "Cu", "r²SCAN": 2.79, "PBEsol": 2.94, "RPBE": 1.94}, {"member": "Ir", "r²SCAN": 4.58, "PBEsol": 4.8, "RPBE": 3.7}, {"member": "Ni"}, {"member": "Pd"}, {"member": "Pt"}, {"member": "Rh", "r²SCAN": 3.92, "PBEsol": 4.2, "RPBE": 3.05}]}, {"quantity": "the excess volume, in Å³/Å²", "methods_and_checks": [{"for": ["Ag", "Al", "Au", "Cu", "Ir", "Rh"], "about": "DFT at 0 K in the DFT code, on the lowest form that a search with potentials found, but for any that was set aside. r²SCAN relaxed it, and PBEsol and RPBE are single points, scaled to their own bulk volumes. The parted faces keep the boundary's repeat, with no larger reconstruction, and may keep part of the boundary. This sort missed its lab check, of clean boundaries in metals. The median of three of our higher-energy boundaries stood for a polycrystal. The energies were measured hot, and ours are at 0 K. Works of separation are unchecked."}, {"for": ["Co", "Ni", "Pd", "Pt"], "about": "DFT at 0 K in the DFT code, on the lowest form that a search with potentials found, but for any that was set aside. The parted faces keep the boundary's repeat, with no larger reconstruction, and may keep part of the boundary. This sort missed its lab check, of clean boundaries in metals. The median of three of our higher-energy boundaries stood for a polycrystal. The energies were measured hot, and ours are at 0 K. Works of separation are unchecked."}], "members": [{"member": "Ag", "r²SCAN": 0.37}, {"member": "Al", "r²SCAN": 0.39}, {"member": "Au", "r²SCAN": 0.34}, {"member": "Co"}, {"member": "Cu", "r²SCAN": 0.25}, {"member": "Ir", "r²SCAN": 0.4}, {"member": "Ni"}, {"member": "Pd"}, {"member": "Pt"}, {"member": "Rh", "r²SCAN": 0.33}]}]}